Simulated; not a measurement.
{"property": "XPS core-level shifts at a defect", "host": "silicon", "formula": "Si", "space_group": "Fd-3m", "defect": "Hf on a site of Si", "symbol": "Hf_Si(0)", "charge": 0, "series": ["Core-level shifts of the host's atoms around a guest on a site of Si in silicon"], "method": "Every value is calculated by DFT, and not measured, in the plane-wave PAW program VASP 6.6.1. The cell has 216 sites, on a lattice from r²SCAN in our DFT code, with one mean-value k-point, a cutoff of 320 eV and the PAW files Hf_sv_GW and Si_GW. The start is the lowest state of this charge in an earlier search of many sites, shapes and spins, in r²SCAN and HSE06. Its relaxation is in the meta-GGA r²SCAN, as a closed shell. That state's bonds, charges and core levels are used to choose at most three atoms, within 5.5 Å of the defect. On that structure, r²SCAN, the screened hybrid HSE06 and the GGA PBEsol give each one's binding energy as the difference of two total energies (ΔSCF), without and with a whole core hole. Its electron leaves the cell, the valence electrons relax, and the atoms and the other core electrons are held. The hole has no spin, and there is no spin–orbit coupling. Such an energy holds a constant of the PAW file, so only its shift is given, from a reference in the same supercell. Our own code aligns each cell with the perfect one by its far atoms' core levels, and takes out the potential of a charged defect's images, as Kumagai and Oba's point charges (Phys. Rev. B 89, 195205) in the crystal's calculated static permittivity. The warm-ups start from neutral atoms' density, which in a charged cell draws a harmless warning from VASP's mixer (BRMIX).", "definitions": "A positive shift is to a higher binding energy. It's that between two peaks of one sample, with one Fermi level, in the limit of few defects. A defect that moves the Fermi level also moves all the peaks together, which isn't counted. A charged defect's own potential is counted, with no screening by free carriers or by a nearby defect of the other sign. The initial-state part is from the Kohn–Sham core level in the ground state, and the screening part is the rest, which is negative where the electrons screen the hole better than at the reference. The final state is the one that an SCF with a closed shell reached, and there are no satellites, widths or intensities. Few atoms lie beside a dilute defect, so a shift doesn't show that its peak could be seen. A small v is a vacancy.", "lab_check": "This method missed its lab check, whose mark was a mean miss of 25%. On 36 shifts of a host's atom with one or two known bonds changed, r²SCAN's mean miss was 0.63 eV, or 56% of the measured shifts' mean size (59% in HSE06 and 52% in PBEsol). Of the 34 that were measured at 0.3 eV or more, it gave 33 the right sign and 1 almost no shift, but it gave the smaller shift of Si–H in silicon the wrong sign. All are lines of O, C, Si, Ge or As, so no metal's line was checked, and none was measured at a lone defect in a bulk crystal. They are of the same bond at a surface, at an interface or in a film, where its strain, screening and charge differ. Our shift was too large in 13 of the 14 where our defect was charged (mostly O–H), and too small in 15 of the 22 where it was neutral. On 6 shifts between two forms of a guest, mostly in heavily doped or implanted samples, r²SCAN's mean miss was 2.55 eV (89%), with every sign right. Most of that miss is from two shifts in SiO₂ between forms of opposite charge, which it made about 2.5 times too large.", "known_error": "In our tests in r²SCAN, a cell about twice as large moved 35 shifts at 16 charged defects by a mean 0.02 eV (1.5% of their mean size) and at most 0.08, and 12 shifts at 6 neutral ones by a mean 0.04 eV (6%) and at most 0.15, at a deep defect in silicon. A cutoff of 600 eV with harder PAW files for the light elements moved 20 shifts by a mean 0.01 eV (0.7%). Like atoms' core levels in the perfect cells differ by up to 0.04 eV, and mostly by under 0.01, so a shift of under 0.1 eV means little. Searching 47 defects again, with three times the random moves, found a state that was over 0.1 eV lower at 5 of their 154 stable charges (3%), all in oxides.", "notes": ["Hf's own line isn't given, as this defect is the reference for Hf's other forms in this crystal.", "With one k-point, atoms that should be alike beside a deep defect in silicon can differ in their places and shifts, and the most shifted of them is the one given. ", "In our tests on a few gas molecules, the frozen core of this PAW file for Si made Si 2p shifts about 10% larger than all-electron ΔSCF's in PySCF with bonds to F or Cl, and about 20% with bonds to O."], "lines": [{"line": "Si 2p", "atom": "Si5", "which": "the Si whose bonds the defect changes most, or one of several such, which is on or near a site of its own, 2.6 Å from the nearest part of the defect", "neighbours_in_r²SCAN": "3 Si at 2.34 Å and 1 Hf at 2.59 Å", "against": "the line of Si in the perfect crystal", "shift_eV": {"r²SCAN": -0.68, "HSE06": -0.68, "PBEsol": -0.63}, "agreement_between_methods": "The three methods agree on the sign. They span 0.05 eV, or 8% of their mean size.", "parts_in_r²SCAN_eV": {"initial_state": -0.7, "screening": 0.02}, "alignment_and_images_included_in_r²SCAN_eV": 0.03, "reference_sites_in_r²SCAN": [{"neighbours": "4 Si at 2.36 Å"}]}], "structure_in_r²SCAN": {"shape": "One Hf lies on a 4-fold site of Si, with 4 Si at 2.58 to 2.59 Å.", "largest_force_eV_per_Å": 0.01, "triplet_above_the_closed_shell_at_this_structure_and_k_point_eV": 1.03, "nearest_and_most_shifted_atoms": {"columns": "atom, x, y and z (Å from the defect's middle), and initial-state shift (eV; Si 2p) from its own site in the perfect crystal, or for one of the defect's own atoms from its reference", "rows": ["Hf1 0.000 0.000 0.000 –", "Si2 1.477 -1.522 -1.476 -0.69", "Si3 1.477 1.476 1.523 -0.69", "Si4 -1.522 1.477 -1.476 -0.69", "Si5 -1.497 -1.497 1.497 -0.70", "Si6 2.744 -0.017 -2.744 +0.05", "Si7 2.744 2.745 0.017 +0.05", "Si8 -0.017 2.745 -2.745 +0.05", "Si9 -0.025 2.746 2.784 +0.05", "Si10 -2.783 2.746 0.025 +0.05", "Si11 -0.025 -2.784 -2.746 +0.05", "Si12 -2.783 -0.025 -2.746 +0.05", "Si13 2.747 -0.025 2.784 +0.05", "Si14 2.747 -2.784 0.025 +0.05", "Si15 -2.777 -2.778 0.017 +0.04", "Si16 -0.017 -2.778 2.778 +0.04"]}, "primitive_cell_Å": ["0.0000 2.7221 -2.7221", "-2.7221 -2.7221 0.0000", "0.0000 2.7221 2.7221"], "supercell_matrix": [[-3, -6, -3], [-3, 0, 3], [-3, 0, -3]], "nearest_image_Å": 16.3}, "run_times": ["r²SCAN relaxation in VASP, with core levels and a triplet's single point (216 atoms): 870 s on 16 vCPUs (AMD EPYC).", "r²SCAN relaxation of the perfect cell in VASP, with core levels and Bader charges (216 atoms): 466 s on 16 vCPUs (AMD EPYC).", "r²SCAN single point in VASP, and its Bader charges in critic2 (216 atoms): 447 s on 16 vCPUs (Intel Xeon).", "r²SCAN single points without a core hole and with each, in VASP, from a semilocal warm-up, 2 runs (216 atoms): 488 to 1,047 s each on 16 vCPUs (AMD EPYC, Intel Xeon).", "HSE06 single point without a core hole, in VASP, from a semilocal warm-up, 2 runs (216 atoms): 1,251 to 1,697 s each on 16 vCPUs (AMD EPYC).", "HSE06 single point with a core hole, in VASP, from a semilocal warm-up, 2 runs (216 atoms): 870 to 1,139 s each on 16 vCPUs (AMD EPYC).", "PBEsol single points without a core hole and with each, in VASP, from a semilocal warm-up, 2 runs (216 atoms): 297 to 418 s each on 16 vCPUs (AMD EPYC).", "PBEsol single point without a core hole, in VASP, from a semilocal warm-up (216 atoms): 156 s on 16 vCPUs (AMD EPYC)."]}